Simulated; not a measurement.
{"formula": "Na2MoCl6", "space_group": "R-3", "property": "relaxed structure and formation energy", "method": {"name": "r²SCAN+U+rVV10 (U = 2.7 eV on Mo)", "program": "dft", "known_error": "On oxides and halides with a U in our tests, it missed measured formation enthalpies by 0.03 eV per atom and volumes by 2% on average. Its competing phases and elements may have used any of our builds. Put on one zero, their energies agreed within 0.13 meV per atom in nine of ten, but about one magnetic run in fifty ended in another state."}, "notes": ["A learned potential took the relaxation's first steps, and DFT finished it. No distortion of lower symmetry was looked for, except any that an order of spins or orbitals brings, so the crystal may be unstable against one.", "The hull is built from a list of measured and predicted phases of these elements, in the same method. Most of those were relaxed by a learned potential and then loosely by DFT, which in a few left the potential's cell as it was.", "The energies of the metals with a U, and of O₂, F₂ and Cl₂, each have a shift that is fitted to measured formation enthalpies.", "The formation energy is relative to bcc Na, Mo's fitted energy and Cl₂'s fitted energy.", "r²SCAN+U+rVV10 can choose the wrong magnetic order, or give one to a crystal that really has none."], "caution": "Some of these results are doubtful; see the notes after them.", "values": {"formation_energy_eV_per_atom": -1.527, "energy_above_hull_meV_per_atom": 20, "band_gap_eV": 1.13, "gap_is_direct": false, "least_direct_gap_eV": 1.38, "density_g_per_cm3": 2.68, "volume_Å3_per_atom": 24.37, "magnetic_order": "ferromagnetic", "kind_of_order_is_decided_in_this_method": true, "net_moment_μB_per_formula_unit": 2.0, "dimensions_of_bonding": 2, "is_polar": false, "nearest_neighbours_Å": {"Mo–Cl": 2.41, "Na–Cl": 2.76}, "neighbours": {"Na": "6 Cl (3 at 2.76 and 3 at 2.80 Å) [NaCl₆ octahedron, angles 75 to 105°]", "Mo": "6 Cl at 2.41 Å [MoCl₆ octahedron]", "Cl": "1 Mo at 2.41 Å and 2 Na at 2.76 and 2.80 Å"}, "shortest_distances_of_other_pairs_Å": {"Na–Mo": 3.89, "Na–Na": 3.92}, "lowest_mixture_of_other_formulas": [{"formula": "Na3MoCl6", "space_group": "P-31c", "share_of_atoms": 0.556, "formation_energy_eV_per_atom": -1.78, "structure_is_from": "the Materials Project"}, {"formula": "MoCl5", "space_group": "P-1", "share_of_atoms": 0.333, "formation_energy_eV_per_atom": -0.9, "structure_is_from": "the Materials Project"}, {"formula": "NaCl", "space_group": "Fm-3m", "share_of_atoms": 0.111, "formation_energy_eV_per_atom": -2.091, "structure_is_from": "the Materials Project"}], "energy_above_that_mixture_meV_per_atom": -6}, "measured": ["Measured on Na2MoCl6 (phase not stated): formation enthalpy -1376 kJ/mol (single crystal, 298 K)."], "structure": {"cell": {"a": 6.714, "c": 16.857}, "sites": [["Na", "6c", 0, 0, 0.3169], ["Mo", "3a", 0, 0, 0], ["Cl", "18f", 0.0282, 0.3061, 0.0821]], "relaxed_in": "r²SCAN+U+rVV10 (U = 2.7 eV on Mo)", "before_relaxation": {"source": "a calculated one, made by putting other elements into a structure from the Materials Project or the Crystallography Open Database and relaxing it with the learned potential PET-OMat", "space_group": "R-3", "cell": {"a": 6.926, "c": 17.932}, "sites": [["Na", "6c", 0, 0, 0.326], ["Mo", "3a", 0, 0, 0], ["Cl", "18f", 0.013, 0.2905, 0.0766]]}}, "notes_on_the_results": {"notes": ["Through its 6 Cl, Na shares edges with 3 Na and 3 Mo. Through its 6 Cl, Mo shares edges with 6 Na.", "The strongest bonds, judged by their lengths, form layers, and the shortest contact between those is Cl–Cl at 3.64 Å.", "The crystal lies 20 meV per atom above another structure of this formula, one from Alexandria in space group P2_1/c. That structure has a formation energy of −1.547 eV per atom and 23.4 Å³ per atom, and is listed with 18 atoms in its primitive cell. On its own mesh of k-points, that structure's gap is 1.2 eV in r²SCAN+U+rVV10 (a full calculation may find another magnetic order, and a gap that differs by about 1 eV).", "Occupations of the d shells' natural orbitals, out of 1 for each spin, with U = 2.7 eV on Mo: Mo, majority 0.98 × 2, 0.44 × 2, 0.29 and minority 0.38 × 2, 0.19, 0.15 × 2.", "The electrons with a U may settle in several states, and this is the lowest that a search found in this cell.", "The band gap is indirect, from a point near k = (0.03, 0.57, 0.24) to Γ. Both edges of the gap belong to the majority spin. The least direct gap within one spin lies at the zone-boundary point k = (0, 0, 1.5). Here k is in the reciprocal axes of the conventional cell.", "The gap in r²SCAN+U+rVV10 may be too narrow, but a U on Mo or W can also open a gap in a crystal that is really a metal."]}, "run_times": {"relaxation_and_ground_state": ["r²SCAN+U+rVV10 single point (9 atoms, 50 k-points, spin-polarised): 5 s on 16 vCPUs (AMD EPYC).", "r²SCAN+U+rVV10 single point, 10 runs (spin-polarised): from 5 s (9 atoms, 32 k-points, light settings) to 25 s (36 atoms, 16 k-points, light settings) on 4 vCPUs, summing to 1.8 min.", "r²SCAN+U+rVV10 search for the lowest filling of the orbitals, 2 runs (9 atoms, 16 k-points, spin-polarised, light settings): 12 to 53 s each on 4 vCPUs (Intel Xeon 6975P-C).", "r²SCAN+U+rVV10 relaxation, 2 runs (9 atoms, spin-polarised): 18 s (256 k-points, 2 steps) and 24 s (50 k-points, 7 steps) on 4 vCPUs (AMD EPYC).", "r²SCAN+U+rVV10 relaxation (9 atoms, 6×6×6 k-mesh, spin-polarised, 2 steps): 3 s on one H100 GPU.", "r²SCAN+U+rVV10 relaxation, 2 runs (spin-polarised, 2 steps): 21 s (36 atoms, 64 k-points) and 43 s (18 atoms, 128 k-points) on 16 vCPUs (AMD EPYC).", "r²SCAN+U+rVV10 single point (9 atoms, 3×3×3 k-mesh, light settings): 11 s on 4 vCPUs (Intel Xeon 6975P-C).", "r²SCAN+U+rVV10 single point with band energies, 2 runs (9 atoms, 256 k-points, spin-polarised): 10 s (bands at 29 k-points) and 25 s (bands at 41 k-points) on 4 vCPUs.", "r²SCAN+U+rVV10 single point with band energies (9 atoms, 256 k-points, bands at 15 k-points, spin-polarised): 6 s on 16 vCPUs (AMD EPYC).", "Together these used 37 vCPU-minutes and 3 s of an H100."]}}